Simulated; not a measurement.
{"material": "amorphous Ga₀.₉Hf₀.₁O₁.₃₃N₀.₁₅ on Ge", "family": "amorphous insulators on silicon, germanium and other cubic channels", "design": {"channel": "Ge", "host": "Ga", "guest": "Hf", "share": 0.1, "nitrogen": 0.1}, "what": "one periodic stack of amorphous Ga₀.₉Hf₀.₁O₁.₃₃N₀.₁₅ and Ge(001), with two interfaces", "formula": "Ga54Hf6Ge88N10O94", "method": "A stack is periodic, with two abrupt interfaces on Ge(001), and has no native oxide, interlayer, hydrogen or fixed charge. The insulator has just enough extra anions to take the electrons of the faces' cut bonds. The insulator was melted and quenched between the faces by the learned potential PET-MAD, with every mass set to 25 u, under restraints that keep the channel whole, its back bonds free of anions, the anions apart and the film unpolarised. Then r²SCAN relaxed it for up to about eight steps at one k-point, with the channel's inner planes held, and lined up the two sides by the potentials at their atoms. The insulator's edges are medians over 6 cells of the glass alone, which PET-MAD quenched and r²SCAN relaxed. They are from PBE0 with 1/ε∞ of exact exchange, in one snapshot of PET-MAD's zero-point and 300 K vibrations. The channel's edges are HSE06's at r²SCAN's lattice, with the valence edge raised as spin–orbit coupling raises r²SCAN's. The code is our DFT code, but for the channel's lattice and spin–orbit shift and the glass's ε∞, which are VASP's.", "check_against_measurements": {"summary": "This method failed its check, against internal photoemission from one group on 12 channels and photoemission from seven groups on silicon. Between channels, a change in the insulator's conduction edge over the channel's valence edge was 0.68 eV off (root mean square), where 0.5 was allowed and predicting no change gives 0.70. A change of insulator was 0.69 eV off for electrons, against 0.64, and 0.87 for holes, against 0.92. Without silica, both were about twice as far off as predicting no change. Against internal photoemission, the conduction edges of insulators other than silica lay 0.5 eV too low on silicon, on average, and 0.5 eV too high on germanium. Barriers for holes were 0.7 eV too high on average, and Al₂O₃'s and HfO₂'s on silicon 0.9 to 2.3 eV too high. Nine of the alloy channels weren't compared, SiGe among them. The channel's gap, which the barrier for electrons subtracts, is unchecked, as are the density, the permittivity and the bonds.", "properties": {}}, "caveats": ["The potential feels no long-range field, and it sets where the ions near the interface end up, and so the interface's dipole. Melting eight pairs again in r²SCAN moved their mean barriers by up to 0.7 eV, and the standard errors leave that out.", "A stack has a gap if r²SCAN gives it over 0.3 eV at its one k-point. The others are averaged in, and the mean is unsound if they are the majority.", "By our own rule, a cell is partly crystallised if its cations' strongest Bragg peak is over half a perfect crystal's. Glassy ones have 0.15 to 0.4 of it, and some lie between.", "The hybrid's gaps of these glasses can miss those of real films by about 2 eV either way. Silica's is 9.9 eV against a measured 8.9 (Afanas'ev and Stesmans, 2000)."], "this_stack": {"electron_barrier_ev": 0.976, "hole_barrier_ev": 2.753, "r2scan_gap_at_one_k_point_ev": 0.713}, "mean_of_all_stacks": {"electron_barrier_ev": 0.589, "hole_barrier_ev": 3.138, "percent_with_a_gap": 100.0}, "partly_crystallised": false, "strongest_bragg_peak_of_the_cations": 0.18, "mean_atom_of_the_channel_faces": {"bonds_to_insulator_anions": 2.0, "bonds_to_insulator_cations": 0.062, "bonds_along_the_face": 0.0, "share_with_under_four_bonds": 0.0}, "largest_force_left_ev_angstrom": 0.089, "quench_ps": 13.8, "structure_from_learned_potential": {"lattice_angstrom": [[11.361, 0.0, 0.0], [0.0, 11.361, 0.0], [0.0, 0.0, 33.413]], "sites_fractional": [["Ge", 0.9425, 0.0014, 0.4346], ["Ge", 0.29, 0.2617, 0.4226], ["Ge", 0.0155, 0.5017, 0.4142], ["Ge", 0.2042, 0.7174, 0.4277], ["Ge", 0.5497, 0.9759, 0.44], ["Ge", 0.7824, 0.2953, 0.4312], ["Ge", 0.47, 0.4955, 0.4184], ["Ge", 0.7699, 0.7545, 0.4219], ["Ge", 0.1411, 0.3642, 0.3793], ["Ge", 0.4012, 0.104, 0.3902], ["Ge", 0.1108, 0.8887, 0.3918], ["Ge", 0.3551, 0.6333, 0.3791], ["Ge", 0.6309, 0.3848, 0.3858], ["Ge", 0.8658, 0.1378, 0.3843], ["Ge", 0.6304, 0.8704, 0.3818], ["Ge", 0.8807, 0.6254, 0.3778], ["Ge", 0.0012, 0.2477, 0.3405], ["Ge", 0.2529, 0.9997, 0.3457], ["Ge", 0.0062, 0.7602, 0.3411], ["Ge", 0.2485, 0.4986, 0.337], ["Ge", 0.5055, 0.246, 0.344], ["Ge", 0.7486, 0.0033, 0.3404], ["Ge", 0.498, 0.7512, 0.3406], ["Ge", 0.75, 0.5015, 0.3395], ["Ge", 0.125, 0.125, 0.2975], ["Ge", 0.375, 0.375, 0.2975], ["Ge", 0.125, 0.625, 0.2975], ["Ge", 0.375, 0.875, 0.2975], ["Ge", 0.625, 0.125, 0.2975], ["Ge", 0.875, 0.375, 0.2975], ["Ge", 0.625, 0.625, 0.2975], ["Ge", 0.875, 0.875, 0.2975], ["Ge", 0.0, 0.0, 0.255], ["Ge", 0.25, 0.25, 0.255], ["Ge", 0.0, 0.5, 0.255], ["Ge", 0.25, 0.75, 0.255], ["Ge", 0.5, 0.0, 0.255], ["Ge", 0.75, 0.25, 0.255], ["Ge", 0.5, 0.5, 0.255], ["Ge", 0.75, 0.75, 0.255], ["Ge", 0.125, 0.375, 0.2125], ["Ge", 0.375, 0.125, 0.2125], ["Ge", 0.125, 0.875, 0.2125], ["Ge", 0.375, 0.625, 0.2125], ["Ge", 0.625, 0.375, 0.2125], ["Ge", 0.875, 0.125, 0.2125], ["Ge", 0.625, 0.875, 0.2125], ["Ge", 0.875, 0.625, 0.2125], ["Ge", 0.0, 0.25, 0.17], ["Ge", 0.25, 0.0, 0.17], ["Ge", 0.0, 0.75, 0.17], ["Ge", 0.25, 0.5, 0.17], ["Ge", 0.5, 0.25, 0.17], ["Ge", 0.75, 0.0, 0.17], ["Ge", 0.5, 0.75, 0.17], ["Ge", 0.75, 0.5, 0.17], ["Ge", 0.125, 0.125, 0.1275], ["Ge", 0.375, 0.375, 0.1275], ["Ge", 0.125, 0.625, 0.1275], ["Ge", 0.375, 0.875, 0.1275], ["Ge", 0.625, 0.125, 0.1275], ["Ge", 0.875, 0.375, 0.1275], ["Ge", 0.625, 0.625, 0.1275], ["Ge", 0.875, 0.875, 0.1275], ["Ge", 0.9998, 0.0031, 0.0832], ["Ge", 0.2537, 0.2431, 0.0826], ["Ge", 0.0154, 0.4902, 0.0855], ["Ge", 0.2548, 0.7428, 0.0838], ["Ge", 0.5036, 0.9957, 0.0831], ["Ge", 0.752, 0.2529, 0.0844], ["Ge", 0.5034, 0.5009, 0.0839], ["Ge", 0.7527, 0.7514, 0.0827], ["Ge", 0.1426, 0.3738, 0.0375], ["Ge", 0.3746, 0.1127, 0.0393], ["Ge", 0.135, 0.8778, 0.0445], ["Ge", 0.3841, 0.6186, 0.0379], ["Ge", 0.6353, 0.3852, 0.0414], ["Ge", 0.8739, 0.1319, 0.0399], ["Ge", 0.6351, 0.884, 0.0369], ["Ge", 0.8967, 0.6247, 0.0477], ["Ge", 0.9889, 0.2727, 0.9982], ["Ge", 0.2774, 0.9546, 0.995], ["Ge", 0.0153, 0.7502, 0.0042], ["Ge", 0.3085, 0.4567, 0.9905], ["Ge", 0.5069, 0.2495, 0.0052], ["Ge", 0.7201, 0.0532, 0.9933], ["Ge", 0.4989, 0.7594, 0.9966], ["Ge", 0.7949, 0.4941, 0.0025], ["O", 0.752, 0.0697, 0.7579], ["Ga", 0.0559, 0.347, 0.9133], ["O", 0.2396, 0.4473, 0.5072], ["O", 0.9633, 0.5042, 0.5178], ["Ga", 0.6837, 0.414, 0.6796], ["Ga", 0.4261, 0.8335, 0.7738], ["O", 0.6432, 0.2608, 0.8084], ["O", 0.1098, 0.2769, 0.6631], ["Ga", 0.9806, 0.9889, 0.8564], ["O", 0.6505, 0.1983, 0.5432], ["N", 0.696, 0.5162, 0.5363], ["O", 0.1322, 0.6908, 0.9758], ["O", 0.7076, 0.7484, 0.8284], ["O", 0.7402, 0.8186, 0.9068], ["Ga", 0.1143, 0.5605, 0.5008], ["O", 0.4767, 0.5739, 0.4659], ["O", 0.1261, 0.0539, 0.8776], ["Ga", 0.1834, 0.4151, 0.6473], ["N", 0.4286, 0.713, 0.8123], ["O", 0.9073, 0.5799, 0.595], ["O", 0.8956, 0.8157, 0.98], ["O", 0.4111, 0.5811, 0.69], ["Ga", 0.8114, 0.2531, 0.6316], ["Ga", 0.0573, 0.7234, 0.8425], ["Ga", 0.4088, 0.1301, 0.6603], ["O", 0.7269, 0.5613, 0.8883], ["Ga", 0.3929, 0.0939, 0.7477], ["O", 0.6499, 0.0852, 0.4561], ["Ga", 0.0606, 0.5303, 0.5872], ["O", 0.8894, 0.2404, 0.8073], ["O", 0.3439, 0.2473, 0.6895], ["Ga", 0.7636, 0.6962, 0.7072], ["O", 0.3776, 0.1503, 0.8497], ["Hf", 0.1679, 0.9815, 0.7792], ["Hf", 0.6797, 0.4276, 0.7688], ["O", 0.3898, 0.8568, 0.9772], ["Ga", 0.4136, 0.565, 0.6362], ["O", 0.0452, 0.272, 0.5197], ["O", 0.2105, 0.7973, 0.6713], ["O", 0.7993, 0.5825, 0.957], ["O", 0.7429, 0.9627, 0.5289], ["O", 0.3232, 0.6784, 0.6122], ["O", 0.3186, 0.5683, 0.8622], ["Ga", 0.8858, 0.5288, 0.9104], ["Hf", 0.2813, 0.0516, 0.5763], ["Ga", 0.2958, 0.6943, 0.7011], ["O", 0.9203, 0.3953, 0.4417], ["O", 0.8091, 0.1184, 0.6684], ["O", 0.0521, 0.2368, 0.9517], ["O", 0.0726, 0.8835, 0.8226], ["O", 0.3365, 0.8963, 0.876], ["O", 0.1933, 0.3157, 0.8827], ["O", 0.8818, 0.379, 0.9812], ["Ga", 0.2785, 0.7095, 0.5617], ["O", 0.8446, 0.7959, 0.7528], ["O", 0.5605, 0.4139, 0.7194], ["Ga", 0.4242, 0.9917, 0.8433], ["O", 0.4285, 0.2427, 0.7671], ["O", 0.4085, 0.6466, 0.5323], ["O", 0.5812, 0.9877, 0.845], ["Hf", 0.1408, 0.4952, 0.7584], ["Ga", 0.3967, 0.491, 0.5064], ["N", 0.6954, 0.8638, 0.6911], ["O", 0.2265, 0.2054, 0.4659], ["O", 0.3314, 0.4262, 0.6195], ["N", 0.9922, 0.2, 0.7282], ["O", 0.4652, 0.0046, 0.563], ["O", 0.2372, 0.0724, 0.7296], ["Ga", 0.2051, 0.2844, 0.5122], ["Ga", 0.6873, 0.6743, 0.9268], ["O", 0.1342, 0.1378, 0.8067], ["N", 0.1743, 0.7389, 0.8851], ["Ga", 0.4367, 0.7375, 0.4828], ["O", 0.3072, 0.2237, 0.5504], ["O", 0.4826, 0.3919, 0.5393], ["O", 0.1156, 0.3768, 0.588], ["O", 0.9104, 0.0774, 0.4787], ["Ga", 0.9148, 0.3854, 0.8304], ["Ga", 0.1575, 0.6253, 0.9272], ["O", 0.9997, 0.4818, 0.7241], ["N", 0.8244, 0.0103, 0.8423], ["O", 0.6093, 0.7691, 0.5592], ["Ga", 0.7321, 0.9102, 0.7473], ["O", 0.2784, 0.5022, 0.9381], ["Ga", 0.2152, 0.1708, 0.8561], ["Ga", 0.6848, 0.8157, 0.5058], ["Ga", 0.9143, 0.5585, 0.6542], ["Ga", 0.8351, 0.884, 0.5664], ["O", 0.6073, 0.1567, 0.978], ["O", 0.8612, 0.8694, 0.4412], ["O", 0.5688, 0.5209, 0.8038], ["O", 0.4139, 0.3456, 0.9745], ["O", 0.1813, 0.6628, 0.7374], ["O", 0.1873, 0.3125, 0.7509], ["O", 0.2786, 0.7501, 0.4731], ["Ga", 0.8649, 0.8961, 0.9347], ["O", 0.4096, 0.806, 0.7199], ["O", 0.7142, 0.6991, 0.4665], ["O", 0.1388, 0.6337, 0.5497], ["Ga", 0.3291, 0.7381, 0.859], ["Ga", 0.3018, 0.8453, 0.6325], ["Hf", 0.3805, 0.3953, 0.7248], ["O", 0.8351, 0.7539, 0.5341], ["O", 0.4697, 0.8477, 0.6383], ["Ga", 0.7537, 0.11, 0.4997], ["Ga", 0.9826, 0.3422, 0.698], ["O", 0.2022, 0.983, 0.9513], ["O", 0.0593, 0.399, 0.8062], ["O", 0.0448, 0.5071, 0.9266], ["Ga", 0.5271, 0.8804, 0.6906], ["O", 0.0842, 0.5467, 0.6415], ["O", 0.5512, 0.6839, 0.9538], ["Ga", 0.0449, 0.2509, 0.7793], ["N", 0.535, 0.8656, 0.4796], ["Ga", 0.6601, 0.3581, 0.53], ["O", 0.8081, 0.4888, 0.8089], ["Ga", 0.7664, 0.9662, 0.651], ["Ga", 0.7613, 0.1361, 0.8129], ["Ga", 0.5436, 0.8853, 0.5909], ["O", 0.4827, 0.044, 0.7009], ["O", 0.3051, 0.0282, 0.6341], ["O", 0.7504, 0.562, 0.672], ["O", 0.4271, 0.3826, 0.8494], ["O", 0.9141, 0.3774, 0.8851], ["Ga", 0.5741, 0.1184, 0.5815], ["O", 0.5528, 0.5487, 0.613], ["Ga", 0.3182, 0.4252, 0.8881], ["Ga", 0.4799, 0.2554, 0.8205], ["O", 0.7681, 0.3272, 0.7254], ["Ga", 0.5875, 0.6044, 0.5656], ["O", 0.9243, 0.6922, 0.6886], ["O", 0.3269, 0.4863, 0.7734], ["O", 0.8778, 0.224, 0.5839], ["Ga", 0.3961, 0.3265, 0.5827], ["N", 0.1028, 0.6006, 0.447], ["O", 0.8927, 0.3828, 0.6548], ["O", 0.0742, 0.9004, 0.7398], ["Ga", 0.7095, 0.8983, 0.8571], ["O", 0.1199, 0.1017, 0.5758], ["O", 0.5927, 0.8455, 0.767], ["N", 0.357, 0.9755, 0.7888], ["O", 0.7887, 0.0315, 0.9475], ["O", 0.9332, 0.6424, 0.8679], ["Ga", 0.7924, 0.6205, 0.8416], ["O", 0.461, 0.1994, 0.6114], ["O", 0.2654, 0.8692, 0.5745], ["O", 0.9914, 0.8931, 0.9015], ["Ga", 0.1735, 0.9086, 0.904], ["Ga", 0.0344, 0.2367, 0.5773], ["O", 0.6893, 0.6096, 0.7492], ["O", 0.0422, 0.649, 0.793], ["Ga", 0.9239, 0.3534, 0.4982], ["Hf", 0.0137, 0.7422, 0.7394], ["O", 0.3863, 0.3787, 0.4418], ["Ga", 0.8301, 0.1682, 0.7223], ["N", 0.772, 0.2861, 0.4877], ["Ga", 0.4118, 0.5364, 0.8171], ["O", 0.6641, 0.311, 0.6387], ["O", 0.2329, 0.4593, 0.6992], ["Ga", 0.8389, 0.5925, 0.5449], ["Ga", 0.602, 0.6895, 0.7904], ["O", 0.6474, 0.0019, 0.6119], ["Ga", 0.1735, 0.2056, 0.7081], ["O", 0.8735, 0.9029, 0.6161]]}, "structure_after_r2scan": {"lattice_angstrom": [[11.361, 0.0, 0.0], [0.0, 11.361, 0.0], [0.0, 0.0, 33.413]], "sites_fractional": [["Ge", 0.9314, 0.9989, 0.4349], ["Ge", 0.2827, 0.2613, 0.4235], ["Ge", 0.0065, 0.4974, 0.4137], ["Ge", 0.1922, 0.7141, 0.4291], ["Ge", 0.5376, 0.9721, 0.438], ["Ge", 0.7716, 0.293, 0.4299], ["Ge", 0.4644, 0.4965, 0.4175], ["Ge", 0.765, 0.752, 0.4217], ["Ge", 0.1369, 0.3639, 0.3798], ["Ge", 0.3948, 0.1048, 0.3908], ["Ge", 0.1052, 0.8879, 0.3933], ["Ge", 0.3472, 0.6337, 0.3798], ["Ge", 0.6246, 0.3856, 0.3853], ["Ge", 0.8603, 0.1365, 0.3845], ["Ge", 0.6275, 0.8677, 0.3817], ["Ge", 0.8762, 0.6241, 0.3778], ["Ge", 0.9984, 0.2456, 0.3403], ["Ge", 0.2494, 0.9978, 0.3454], ["Ge", 0.0046, 0.759, 0.3412], ["Ge", 0.2458, 0.4965, 0.3368], ["Ge", 0.5019, 0.2439, 0.3437], ["Ge", 0.7464, 0.001, 0.34], ["Ge", 0.4952, 0.7487, 0.3402], ["Ge", 0.7475, 0.5004, 0.3387], ["Ge", 0.125, 0.125, 0.2975], ["Ge", 0.375, 0.375, 0.2975], ["Ge", 0.125, 0.625, 0.2975], ["Ge", 0.375, 0.875, 0.2975], ["Ge", 0.625, 0.125, 0.2975], ["Ge", 0.875, 0.375, 0.2975], ["Ge", 0.625, 0.625, 0.2975], ["Ge", 0.875, 0.875, 0.2975], ["Ge", 0.0, 0.0, 0.255], ["Ge", 0.25, 0.25, 0.255], ["Ge", 0.0, 0.5, 0.255], ["Ge", 0.25, 0.75, 0.255], ["Ge", 0.5, 0.0, 0.255], ["Ge", 0.75, 0.25, 0.255], ["Ge", 0.5, 0.5, 0.255], ["Ge", 0.75, 0.75, 0.255], ["Ge", 0.125, 0.375, 0.2125], ["Ge", 0.375, 0.125, 0.2125], ["Ge", 0.125, 0.875, 0.2125], ["Ge", 0.375, 0.625, 0.2125], ["Ge", 0.625, 0.375, 0.2125], ["Ge", 0.875, 0.125, 0.2125], ["Ge", 0.625, 0.875, 0.2125], ["Ge", 0.875, 0.625, 0.2125], ["Ge", 0.0, 0.25, 0.17], ["Ge", 0.25, 0.0, 0.17], ["Ge", 0.0, 0.75, 0.17], ["Ge", 0.25, 0.5, 0.17], ["Ge", 0.5, 0.25, 0.17], ["Ge", 0.75, 0.0, 0.17], ["Ge", 0.5, 0.75, 0.17], ["Ge", 0.75, 0.5, 0.17], ["Ge", 0.125, 0.125, 0.1275], ["Ge", 0.375, 0.375, 0.1275], ["Ge", 0.125, 0.625, 0.1275], ["Ge", 0.375, 0.875, 0.1275], ["Ge", 0.625, 0.125, 0.1275], ["Ge", 0.875, 0.375, 0.1275], ["Ge", 0.625, 0.625, 0.1275], ["Ge", 0.875, 0.875, 0.1275], ["Ge", 0.9985, 0.0031, 0.084], ["Ge", 0.2511, 0.2438, 0.0832], ["Ge", 0.013, 0.4919, 0.0859], ["Ge", 0.2521, 0.7432, 0.0841], ["Ge", 0.5012, 0.9958, 0.0834], ["Ge", 0.7512, 0.2533, 0.0849], ["Ge", 0.5004, 0.5024, 0.0847], ["Ge", 0.7514, 0.7526, 0.0835], ["Ge", 0.1371, 0.3728, 0.038], ["Ge", 0.3681, 0.111, 0.0398], ["Ge", 0.1287, 0.8753, 0.0447], ["Ge", 0.3781, 0.6177, 0.0382], ["Ge", 0.6304, 0.3847, 0.0426], ["Ge", 0.8703, 0.1292, 0.0406], ["Ge", 0.6315, 0.8821, 0.0376], ["Ge", 0.8917, 0.6247, 0.0481], ["Ge", 0.9822, 0.2717, 0.0002], ["Ge", 0.2694, 0.9528, 0.9954], ["Ge", 0.009, 0.7475, 0.0045], ["Ge", 0.3013, 0.4548, 0.9912], ["Ge", 0.5017, 0.2486, 0.008], ["Ge", 0.7141, 0.0517, 0.9953], ["Ge", 0.4923, 0.7594, 0.9991], ["Ge", 0.7885, 0.4928, 0.0044], ["O", 0.7346, 0.0636, 0.7578], ["Ga", 0.0414, 0.3408, 0.9141], ["O", 0.2196, 0.4414, 0.5063], ["O", 0.9439, 0.4998, 0.5179], ["Ga", 0.6608, 0.41, 0.6805], ["Ga", 0.4076, 0.8249, 0.7717], ["O", 0.6234, 0.2544, 0.8079], ["O", 0.0855, 0.2762, 0.6634], ["Ga", 0.9638, 0.984, 0.8567], ["O", 0.6333, 0.1933, 0.5424], ["N", 0.6723, 0.51, 0.5346], ["O", 0.1246, 0.6862, 0.9759], ["O", 0.688, 0.7404, 0.8302], ["O", 0.725, 0.8143, 0.9081], ["Ga", 0.0955, 0.5561, 0.5005], ["O", 0.4697, 0.5714, 0.4656], ["O", 0.1083, 0.0497, 0.8786], ["Ga", 0.1604, 0.4119, 0.6462], ["N", 0.4079, 0.7064, 0.8111], ["O", 0.8821, 0.5727, 0.5937], ["O", 0.8882, 0.8125, 0.9806], ["O", 0.3918, 0.5674, 0.6881], ["Ga", 0.789, 0.2504, 0.6316], ["Ga", 0.0382, 0.7177, 0.8429], ["Ga", 0.3859, 0.1251, 0.6581], ["O", 0.7107, 0.5546, 0.8902], ["Ga", 0.3693, 0.0868, 0.7457], ["O", 0.6359, 0.0808, 0.4556], ["Ga", 0.0367, 0.525, 0.5858], ["O", 0.8717, 0.2342, 0.8082], ["O", 0.3211, 0.2399, 0.6888], ["Ga", 0.7413, 0.6909, 0.7065], ["O", 0.3578, 0.1416, 0.8484], ["Hf", 0.1472, 0.9733, 0.7784], ["Hf", 0.6614, 0.4211, 0.7697], ["O", 0.3859, 0.859, 0.9796], ["Ga", 0.3941, 0.5548, 0.6339], ["O", 0.0256, 0.2656, 0.5195], ["O", 0.1938, 0.7889, 0.6711], ["O", 0.7898, 0.5787, 0.9584], ["O", 0.7272, 0.9591, 0.5278], ["O", 0.3003, 0.6678, 0.6108], ["O", 0.3055, 0.5625, 0.8627], ["Ga", 0.8717, 0.5226, 0.9112], ["Hf", 0.2571, 0.0415, 0.5747], ["Ga", 0.2765, 0.6815, 0.7], ["O", 0.9104, 0.3905, 0.4412], ["O", 0.7871, 0.1135, 0.6681], ["O", 0.0425, 0.2339, 0.9536], ["O", 0.0565, 0.8783, 0.8234], ["O", 0.3173, 0.8897, 0.8749], ["O", 0.1771, 0.3086, 0.8828], ["O", 0.8736, 0.3766, 0.9839], ["Ga", 0.2628, 0.6989, 0.5593], ["O", 0.8247, 0.7912, 0.7516], ["O", 0.5401, 0.4076, 0.7212], ["Ga", 0.4051, 0.9834, 0.8415], ["O", 0.4071, 0.2333, 0.7662], ["O", 0.3951, 0.6337, 0.5316], ["O", 0.5619, 0.9796, 0.8459], ["Hf", 0.123, 0.4896, 0.7591], ["Ga", 0.3793, 0.4738, 0.5], ["N", 0.6729, 0.8591, 0.6904], ["O", 0.218, 0.2022, 0.4661], ["O", 0.3101, 0.416, 0.6191], ["N", 0.9707, 0.1981, 0.7281], ["O", 0.4428, 0.0015, 0.5617], ["O", 0.2117, 0.0672, 0.7294], ["Ga", 0.1847, 0.2791, 0.512], ["Ga", 0.6753, 0.6689, 0.9283], ["O", 0.1113, 0.1289, 0.8067], ["N", 0.1565, 0.7311, 0.8851], ["Ga", 0.4249, 0.7301, 0.4821], ["O", 0.2826, 0.2159, 0.551], ["O", 0.4612, 0.3807, 0.5364], ["O", 0.0924, 0.3717, 0.5878], ["O", 0.8965, 0.0769, 0.4787], ["Ga", 0.8983, 0.3786, 0.8315], ["Ga", 0.1446, 0.6179, 0.9274], ["O", 0.9785, 0.4789, 0.7269], ["N", 0.8064, 0.0055, 0.8433], ["O", 0.5868, 0.7645, 0.5565], ["Ga", 0.7107, 0.9045, 0.7463], ["O", 0.2665, 0.4939, 0.9385], ["Ga", 0.1962, 0.1642, 0.8552], ["Ga", 0.6695, 0.8124, 0.504], ["Ga", 0.8868, 0.5547, 0.6516], ["Ga", 0.8154, 0.8794, 0.5658], ["O", 0.6026, 0.1563, 0.981], ["O", 0.8528, 0.8666, 0.4432], ["O", 0.5521, 0.5159, 0.8051], ["O", 0.4072, 0.3441, 0.9773], ["O", 0.1646, 0.6575, 0.7382], ["O", 0.167, 0.3069, 0.7505], ["O", 0.2646, 0.7398, 0.4758], ["Ga", 0.8509, 0.8909, 0.9354], ["O", 0.3959, 0.7913, 0.7181], ["O", 0.7051, 0.6952, 0.4658], ["O", 0.1198, 0.627, 0.5494], ["Ga", 0.3089, 0.7318, 0.8577], ["Ga", 0.2802, 0.8335, 0.6303], ["Hf", 0.3595, 0.3892, 0.723], ["O", 0.8152, 0.7486, 0.5344], ["O", 0.4482, 0.8402, 0.6357], ["Ga", 0.7387, 0.1062, 0.4986], ["Ga", 0.9603, 0.3429, 0.6987], ["O", 0.1893, 0.971, 0.9519], ["O", 0.043, 0.3919, 0.8074], ["O", 0.0309, 0.501, 0.9275], ["Ga", 0.5045, 0.8743, 0.6875], ["O", 0.0591, 0.5416, 0.6404], ["O", 0.5425, 0.6798, 0.9569], ["Ga", 0.0259, 0.2455, 0.7793], ["N", 0.5199, 0.8608, 0.4781], ["Ga", 0.639, 0.3519, 0.5273], ["O", 0.7893, 0.4802, 0.8105], ["Ga", 0.7438, 0.9616, 0.65], ["Ga", 0.7437, 0.1298, 0.8125], ["Ga", 0.5219, 0.8801, 0.5882], ["O", 0.4566, 0.0353, 0.699], ["O", 0.2828, 0.0225, 0.6323], ["O", 0.7233, 0.5585, 0.6711], ["O", 0.4081, 0.3738, 0.8485], ["O", 0.8991, 0.3707, 0.8864], ["Ga", 0.5531, 0.1138, 0.5798], ["O", 0.5306, 0.5412, 0.6091], ["Ga", 0.3019, 0.4183, 0.8875], ["Ga", 0.4594, 0.247, 0.8192], ["O", 0.7486, 0.3227, 0.7263], ["Ga", 0.5558, 0.5986, 0.5607], ["O", 0.9014, 0.6837, 0.6874], ["O", 0.3106, 0.4771, 0.7728], ["O", 0.8573, 0.2217, 0.5844], ["Ga", 0.3754, 0.3199, 0.581], ["N", 0.0854, 0.6007, 0.4475], ["O", 0.8676, 0.3811, 0.656], ["O", 0.0525, 0.8894, 0.7403], ["Ga", 0.6918, 0.8921, 0.8574], ["O", 0.0958, 0.0931, 0.5761], ["O", 0.5748, 0.8397, 0.7683], ["N", 0.3368, 0.9664, 0.7872], ["O", 0.7798, 0.0278, 0.9493], ["O", 0.9152, 0.6356, 0.8686], ["Ga", 0.7731, 0.612, 0.8427], ["O", 0.4441, 0.1968, 0.6107], ["O", 0.2462, 0.8589, 0.5727], ["O", 0.9758, 0.8871, 0.9017], ["Ga", 0.1573, 0.9023, 0.9036], ["Ga", 0.0137, 0.2302, 0.5768], ["O", 0.6717, 0.604, 0.7496], ["O", 0.0223, 0.6437, 0.7933], ["Ga", 0.9062, 0.3494, 0.4975], ["Hf", 0.9922, 0.7313, 0.7386], ["O", 0.3787, 0.382, 0.4443], ["Ga", 0.8093, 0.1635, 0.7215], ["N", 0.755, 0.2828, 0.4862], ["Ga", 0.3943, 0.5303, 0.8163], ["O", 0.6417, 0.3048, 0.6406], ["O", 0.2092, 0.4566, 0.6989], ["Ga", 0.8138, 0.5868, 0.5432], ["Ga", 0.585, 0.6839, 0.7908], ["O", 0.6247, 0.996, 0.6107], ["Ga", 0.1482, 0.2004, 0.7075], ["O", 0.8515, 0.8972, 0.6159]]}, "definitions": "The barrier for holes is the channel's valence edge less the insulator's, and that for electrons is the insulator's conduction edge less the channel's. By our own rule, the glass's valence edge passes over one filled level for every 20 anions, which in oxides usually puts it 0.2 to 0.7 eV under the highest, and with nitrogen can put it further. Its conduction edge passes over up to as many empty levels that are spread over fewer than ten atoms.", "run_times": ["r²SCAN and HSE06 on the channel's crystal in our DFT code (8 atoms): 44 s on 16 vCPUs (Intel Xeon).", "melt, quench and vibrations of the glass with PET-MAD, 6 runs (124 atoms): 2,053 to 2,212 s each on 4 vCPUs (AMD EPYC).", "r²SCAN relaxation of the glass in our DFT code, 6 runs (124 atoms): 261 to 579 s each on 16 vCPUs (AMD EPYC, Intel Xeon).", "levels of the glass in our DFT code, once with HSE06 and twice with dielectric-dependent PBE0, 6 runs (124 atoms): 468 to 826 s each on 16 vCPUs (AMD EPYC, Intel Xeon).", "melt and quench of the insulator on the channel with PET-MAD, 10 runs (252 atoms): 632 to 1,482 s each on 16 vCPUs (AMD EPYC, Intel Xeon).", "r²SCAN relaxation of the stack in our DFT code, 10 runs (252 atoms): 307 to 1,088 s each on 16 vCPUs (AMD EPYC, Intel Xeon)."]}